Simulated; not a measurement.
{"formula": "LiTi2O4", "space_group": "Fd-3m", "property": "the optical frequencies, with the atoms that move in each", "method": {"name": "lattice dynamics at Γ, starting from the crystal as relaxed in vdW-DF3-opt2", "program": "VASP 6.6.1", "run_in": "vdW-DF3-opt2", "as_run": ["VASP calculated the vibrations at Γ from displacements in vdW-DF3-opt2, for the relaxed crystal."], "in_general": "The harmonic frequencies at the zone centre of the primitive cell are calculated in the ground state's own method and magnetic order, for a metal or an insulator. They leave out the longitudinal shift, anharmonicity and the rest of the zone, so they can't show that a crystal is stable. Against 15 or more crystals' measurements, r²SCAN's and HSE06's highest frequency was typically 2 or 3% off, more if soft. Our DFT code gives the force constants, or VASP the forces on displaced atoms, from which our own scripts take them. The scripts impose the crystal's symmetry and the acoustic sum rule, and find the modes."}, "notes": ["VASP calculated the vibrations at Γ from displacements in vdW-DF3-opt2, for the relaxed crystal."], "values": {"lowest_optical_vibration_at_Γ_in_cm⁻¹": 117, "highest_vibration_at_Γ_without_the_longitudinal_shift_in_cm⁻¹": 626}, "structure": {"origin_choice": 2, "cell": {"a": 8.378}, "sites": [["Li", "8a", 0.125, 0.125, 0.125], ["Ti", "16d", 0.5, 0.5, 0.5], ["O", "32e", 0.262, 0.262, 0.262]], "relaxed_in": "vdW-DF3-opt2", "starting_structure": "a measured one from the Crystallography Open Database"}, "notes_on_the_results": {"notes": ["Optical vibrations at Γ in cm⁻¹, each with the element that has the largest share of its kinetic energy: 117 (×3, 89% Ti), 207 (×2, 100% Ti), 279 (×3, 63% Ti), 365 (×3, 84% Li), 366 (×3, 89% O), 370 (×2, 100% O), 384 (×3, 50% Li), 401 (×3, 100% O), 422 (×3, 56% O), 469 (×2, 100% O), 472 (×3, 84% O), 500 (77% Ti), 534 (×3, 100% O), 563 (×3, 60% O), 593 (77% O), 626 (100% O).", "Each element's frequency in cm⁻¹, if one of its atoms moved in every primitive cell, all in step, with the other atoms held, as a root mean square over sites and directions: Li 375, Ti 311 and O 447. The root mean square of all the frequencies at Γ, with the three acoustic ones as zero, is 403 cm⁻¹."]}, "run_times": {"this_calculation": ["VASP, vdW-DF3-opt2 forces in one displaced cell for Γ phonons, 4 runs (14 atoms, 9×9×9 k-mesh): 5.5 to 11 min each on 16 vCPUs, summing to 32 min."]}}